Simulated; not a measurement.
{"material": "amorphous Ge₃₁S₃₆Se₃₃", "family": "infrared chalcogenide glasses", "design": {"base": "Se", "second": "Ge", "second_percent": 31, "third": "S", "third_percent": 36, "fourth": null, "fourth_percent": 0}, "nominal_atomic_percent": {"Ge": 31.0, "S": 36.0, "Se": 33.0}, "method": "One cell of this glass, which learned potentials quenched from the melt and DFT then relaxed. One cell's values scatter about the glass's. The melts were cooled under a load, which was chosen to bring six trial glasses near their measured densities. So fast a quench leaves more disorder than a real glass has, and the composition may really crystallise or unmix. VASP then calculated the cells in r²SCAN+rVV10 at one k-point, without spin. A cell counts as relaxed if no force is over 0.15 eV/Å. A learned potential proposes how the ions follow a strain or a field, and directions in which it slides are pinned. That can leave one cell's modulus a fifth too high. The moduli are Voigt's averages, an upper bound. Neighbours are counted within 0.4 Å of the sum of their covalent radii but not across four-membered rings, and their means are over the atoms. The mean bond length averages each kind of bond's median. The formation energy is from the elements' crystals and molecules, whose runs had their own cutoff and k-meshes, with no correction. The electrons' responses are plain r²SCAN's. The spectrum is of independent electrons on a finer mesh, with the empty bands raised by HSE06's shift. Tauc's line is fitted where α is 100,000 to 400,000 per cm. The index is at 1550 nm, from that spectrum alone. The index leaves out the defects' absorption, below the Tauc gap or under 0.25 eV in r²SCAN. A nearly gapless cell's index can be a fifth from the others'.", "check_against_measurements": {"summary": "Against measurements on chalcogenide films and glasses, this method's mean error, and its root-mean-square error in a change, were: density 3% low and 4% (32 cases, and 1 with no value); Young's modulus 14% low and 20% (32 cases); index 7% high and 11% (18 cases); dielectric constant κ 4% high and 24% (8 cases, and 2 with no value); Tauc gap 22% low and 29% (27 cases). Over amorphous materials of all sorts, they were 1% high and 2% for 50 bond lengths, and 1% high and 13% for 53 coordination numbers. Between like materials the Tauc gap did no better than predicting no change. There were too few cases to judge dielectric constant κ. No formation energy or thermal conductivity was compared.", "properties": {"density": {"bar": "met", "least_change_taken_as_resolved": "10%"}, "Young's modulus": {"bar": "missed, with an error in a change of 20%, against a bar of 13% and 44% for predicting no change", "least_change_taken_as_resolved": "22%"}, "refractive index": {"bar": "missed, with an error in a change of 11%, against a bar of 3.5% and 22% for predicting no change", "least_change_taken_as_resolved": "13%"}, "mean bond length": {"bar": "missed, with an error in a change of 2.7% among films, against a bar of 2% and 22% for predicting no change", "least_change_taken_as_resolved": "4%"}, "mean coordination number": {"bar": "missed, with an error in a change of 13% (15% among films), against a bar of 10% and 69% for predicting no change", "least_change_taken_as_resolved": "17%"}}, "failed": {"Tauc gap, between like materials": "an error in a change of 29%, against a bar of 9% and 24% for predicting no change"}}, "atoms_in_the_cell": {"Ge": 31, "S": 36, "Se": 33}, "density_g_per_cm3": 3.212, "youngs_modulus_gpa": 11.8, "mean_coordination": 2.62, "mean_bond_length_angstrom": 2.299, "formation_energy_ev_per_atom": -0.232, "bulk_modulus_gpa": 11.136, "shear_modulus_gpa": 4.458, "failures": [], "structure_from_the_learned_potential": {"cubic_cell_side_angstrom": 14.536, "positions_angstrom": {"Ge": [[8.829, 8.156, 8.006], [8.814, 10.747, 5.752], [8.359, 8.377, 1.673], [9.699, 12.88, 3.839], [3.226, 1.826, 12.234], [2.797, 1.482, 8.889], [2.11, 6.395, 10.223], [12.483, 9.813, 13.429], [5.227, 4.716, 11.088], [1.238, 8.143, 12.562], [12.511, 5.049, 3.153], [11.986, 12.859, 12.085], [12.262, 14.259, 9.472], [11.986, 8.454, 1.475], [10.484, 2.989, 1.158], [11.911, 14.34, 0.835], [6.261, 10.921, 0.365], [14.096, 8.851, 4.661], [12.059, 3.157, 8.304], [4.698, 1.651, 6.648], [13.898, 8.015, 8.171], [4.219, 13.393, 13.626], [12.634, 1.648, 3.516], [3.065, 10.045, 0.208], [10.973, 6.297, 9.814], [3.358, 12.804, 7.143], [6.092, 6.139, 3.389], [11.001, 0.498, 6.475], [7.645, 4.902, 1.353], [7.573, 6.436, 10.626], [2.013, 9.72, 6.662]], "S": [[1.792, 2.419, 10.652], [8.114, 5.178, 3.53], [4.678, 3.416, 12.804], [12.404, 8.04, 9.872], [10.148, 2.159, 7.739], [3.746, 5.081, 9.462], [13.216, 13.318, 13.88], [9.813, 6.145, 7.949], [11.805, 7.727, 13.908], [3.727, 0.4, 0.661], [7.165, 4.315, 10.008], [5.057, 9.267, 14.099], [1.745, 8.256, 0.18], [11.536, 13.242, 7.658], [11.668, 1.768, 14.291], [9.242, 0.086, 5.214], [12.961, 1.164, 5.636], [9.589, 6.925, 11.457], [10.475, 2.063, 3.149], [2.079, 11.723, 5.683], [8.386, 10.311, 0.565], [13.533, 12.733, 10.476], [6.259, 2.795, 5.52], [10.859, 10.964, 12.396], [8.37, 3.017, 0.429], [13.373, 14.359, 2.491], [4.217, 14.467, 11.664], [0.494, 9.936, 8.309], [5.427, 5.04, 1.55], [1.601, 8.097, 5.191], [14.046, 10.738, 3.817], [12.855, 10.439, 1.008], [6.921, 7.935, 9.118], [11.213, 5.09, 1.33], [6.126, 4.603, 6.46], [10.27, 8.344, 2.892]], "Se": [[10.617, 0.009, 11.168], [4.714, 14.051, 5.638], [8.312, 11.43, 7.973], [8.299, 8.433, 5.745], [11.882, 4.231, 10.415], [0.871, 6.17, 8.188], [5.924, 6.602, 12.289], [1.993, 1.327, 14.197], [0.713, 5.885, 12.087], [2.534, 2.633, 6.823], [4.939, 12.043, 2.062], [14.335, 9.925, 11.968], [12.939, 4.761, 6.734], [11.206, 4.944, 5.126], [11.028, 11.295, 4.992], [13.661, 1.544, 8.921], [9.854, 13.316, 1.471], [6.412, 8.47, 3.016], [1.917, 13.845, 8.717], [2.923, 8.494, 10.94], [6.504, 12.779, 13.481], [3.178, 10.583, 2.504], [13.707, 7.145, 2.673], [2.442, 11.82, 13.304], [12.504, 8.146, 6.253], [4.382, 11.214, 8.62], [4.241, 9.264, 7.329], [5.175, 1.459, 8.967], [10.042, 10.06, 8.782], [4.697, 5.829, 5.297], [8.429, 6.704, 0.046], [7.577, 11.828, 4.051], [14.162, 3.38, 2.962]]}}, "structure_relaxed_by_dft": {"cubic_cell_side_angstrom": 14.593, "positions_angstrom": {"Ge": [[8.856, 8.232, 8.021], [8.885, 10.8, 5.758], [8.389, 8.4, 1.665], [9.813, 12.891, 3.837], [3.275, 1.819, 12.282], [2.817, 1.47, 8.938], [2.083, 6.428, 10.275], [12.506, 9.882, 13.515], [5.239, 4.748, 11.098], [1.203, 8.184, 12.634], [12.53, 5.08, 3.158], [12.056, 12.924, 12.145], [12.358, 14.318, 9.509], [12.007, 8.503, 1.507], [10.536, 3.011, 1.162], [11.964, 14.407, 0.858], [6.26, 10.922, 0.381], [14.183, 8.851, 4.66], [12.093, 3.168, 8.315], [4.743, 1.643, 6.708], [13.938, 8.041, 8.186], [4.22, 13.41, 13.687], [12.671, 1.69, 3.548], [3.042, 10.095, 0.224], [10.993, 6.346, 9.805], [3.374, 12.821, 7.21], [6.12, 6.171, 3.383], [11.097, 0.487, 6.496], [7.685, 4.925, 1.345], [7.603, 6.49, 10.639], [2.02, 9.731, 6.722]], "S": [[1.81, 2.402, 10.71], [8.148, 5.212, 3.533], [4.752, 3.416, 12.813], [12.429, 8.091, 9.875], [10.197, 2.135, 7.755], [3.729, 5.121, 9.494], [13.278, 13.378, 13.964], [9.82, 6.199, 7.944], [11.824, 7.793, 13.988], [3.728, 0.373, 0.655], [7.169, 4.38, 9.982], [5.026, 9.286, 14.155], [1.715, 8.3, 0.2], [11.665, 13.287, 7.68], [11.725, 1.771, 14.355], [9.356, 0.043, 5.213], [13.043, 1.229, 5.675], [9.628, 6.948, 11.484], [10.505, 2.094, 3.168], [2.102, 11.739, 5.732], [8.411, 10.315, 0.529], [13.627, 12.807, 10.547], [6.3, 2.797, 5.563], [10.902, 11.042, 12.453], [8.421, 3.036, 0.424], [13.396, 14.429, 2.548], [4.273, 14.511, 11.72], [0.472, 9.966, 8.35], [5.457, 5.06, 1.537], [1.621, 8.094, 5.249], [14.192, 10.742, 3.811], [12.84, 10.514, 1.049], [6.959, 8.037, 9.171], [11.252, 5.122, 1.316], [6.184, 4.633, 6.441], [10.289, 8.331, 2.918]], "Se": [[10.68, 14.588, 11.187], [4.772, 14.078, 5.725], [8.385, 11.496, 7.975], [8.316, 8.495, 5.754], [11.884, 4.261, 10.403], [0.847, 6.18, 8.237], [5.937, 6.642, 12.303], [2.019, 1.326, 14.233], [0.681, 5.922, 12.144], [2.572, 2.62, 6.86], [4.953, 12.065, 2.074], [14.351, 9.967, 12.043], [12.923, 4.818, 6.76], [11.219, 4.996, 5.137], [11.124, 11.298, 5.003], [13.718, 1.595, 9.016], [9.925, 13.354, 1.479], [6.426, 8.507, 2.988], [1.93, 13.887, 8.772], [2.881, 8.537, 10.997], [6.502, 12.772, 13.537], [3.154, 10.649, 2.519], [13.753, 7.165, 2.668], [2.424, 11.857, 13.353], [12.563, 8.177, 6.249], [4.314, 11.234, 8.738], [4.226, 9.274, 7.452], [5.201, 1.46, 9.031], [10.116, 10.107, 8.787], [4.727, 5.84, 5.294], [8.457, 6.727, 0.027], [7.68, 11.85, 4.005], [14.194, 3.42, 2.973]]}}, "run_times": ["melt and quench on a learned NEP in LAMMPS, and an anneal on PET-MAD-S 1.6, 6 runs (100 atoms): 1,462 to 1,557 s each on 4 vCPUs (AMD EPYC).", "r²SCAN+rVV10 relaxation in VASP, 6 runs (100 atoms): 245 to 1,588 s each on 16 vCPUs (AMD EPYC, Intel Xeon).", "r²SCAN response to a field in VASP, 4 runs (100 atoms): 1,037 to 2,766 s each on 16 vCPUs (AMD EPYC, Intel Xeon).", "r²SCAN+rVV10 force constants in VASP, 3 runs (100 atoms): 612 to 653 s each on 16 vCPUs (AMD EPYC, Intel Xeon).", "r²SCAN+rVV10 elastic constants in VASP, 6 runs (100 atoms): 844 to 1,709 s each on 16 vCPUs (AMD EPYC, Intel Xeon).", "HSE06 levels in VASP, 4 runs (100 atoms): 148 to 227 s each on 16 vCPUs (AMD EPYC, Intel Xeon).", "r²SCAN optical spectrum in VASP, 4 runs (100 atoms): 625 to 1,008 s each on 16 vCPUs (AMD EPYC, Intel Xeon)."]}